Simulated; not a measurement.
{"formula": "La2NiZnC", "space_group": "P4/mmm", "property": "orbital make-up of the electronic states", "method": {"name": "r²SCAN, with Löwdin's projections of the states", "program": "our DFT code", "known_error": "In our tests on 61 crystals, our DFT code and VASP agreed within 0.05 eV on a centre and 1 point on a share nine times in ten, but another choice of orbitals often changes a share by 10 to 60% of itself, and typically moves a centre by 0.1 eV, or by 0.3 for an early metal's d and 0.7 for a metal's p."}, "notes": ["Our DFT code projects the states on free atoms' orbitals, made orthogonal by Löwdin's method, and our own script averages over energy, so counts and shares are approximate.", "A shell's centre is the mean energy of the middle 80% of its filled states, over all its element's atoms, and its marks are the means around their 10% and 90% points. Its count includes its share of the bonds, so a formally empty shell has one too.", "In our tests against measurement (in arXiv:1505.05245 and arXiv:2007.11150), r²SCAN put the d states of Zn and Cd 1.6 to 3.2 eV too high.", "Energies are from the Fermi level, and states are counted down to −12 eV, or −17 for La 5d, Zn 3d and C 2p. A shell may have gaps between its marks, so its centre is a mean and needn't be a level. Weight in a distant band can pull a mark far out, and the centre too.", "Densities of states are of both spins, and are converged to about 5%, except beside narrow peaks and in dips. Those at the Fermi level are averaged over about 0.1 eV, so beside a steep edge they take in its tail.", "The rest of the states lies in shells that aren't named, such as most elements' outer s, or in no orbital, as between the atoms. Most metals' empty p shells aren't projected on, so their neighbours' counts and shares take in part of that weight.", "The d shell of La is wide enough to take in part of the neighbours' states, so its weight in the filled states and at the Fermi level can be too high.", "The f shell of La is empty in the free atom, so its count is mixed in from other states, and its weight in the filled states and at the Fermi level depends much on the projection."], "values": {"filled_shells": {"La 5d": {"electrons_per_atom": 2.3, "centre_eV": -2.03, "lower_mark_eV": -6.0, "upper_mark_eV": -0.2}, "La 4f": {"electrons_per_atom": 0.2, "centre_eV": -1.6, "lower_mark_eV": -5.0, "upper_mark_eV": -0.1}, "Ni 3d": {"electrons_per_atom": 8.6, "centre_eV": -2.46, "lower_mark_eV": -4.2, "upper_mark_eV": -1.3}, "Zn 3d": {"electrons_per_atom": 9.9, "centre_eV": -7.31, "lower_mark_eV": -7.4, "upper_mark_eV": -7.3}, "C 2p": {"electrons_per_atom": 3.3, "centre_eV": -3.14, "lower_mark_eV": -5.3, "upper_mark_eV": -1.1}}, "states_at_the_fermi_level_per_eV_per_atom": 0.75, "mean_states_per_eV_per_atom_in_ranges_from_the_fermi_level": {"−1.5 to 0 eV": 0.63, "−0.3 to 0 eV": 0.8, "0 to 0.3 eV": 0.82, "0 to 1.5 eV": 0.8}, "shares_at_the_fermi_level_percent": {"La 5d": 49, "Ni 3d": 17, "C 2p": 9, "La 4f": 6, "the rest": 17}, "states_at_the_fermi_level_per_eV_per_atom_of_its_element": {"La 5d": 0.93, "La 4f": 0.12, "Ni 3d": 0.66, "Zn 3d": 0.012, "C 2p": 0.34}}, "structure": {"cell": {"a": 5.396, "c": 3.631}, "sites": [["La", "2e", 0, 0.5, 0.5], ["Ni", "1a", 0, 0, 0], ["Zn", "1c", 0.5, 0.5, 0], ["C", "1b", 0, 0, 0.5]], "relaxed_in": "r²SCAN", "starting_structure": "a calculated one from the Alexandria database"}, "ground_state": {"method": "r²SCAN", "program": "our DFT code", "energy_above_hull_meV_per_atom": 54, "magnetic_order": "none"}, "notes_on_the_results": {"notes": ["Within 1.5 eV of the Fermi level the density of states, per eV and atom and averaged over about 0.1 eV, is highest (1.01) at the upper end of that range. Within 1.5 eV of the Fermi level it is lowest (0.42) at −0.55 eV."]}, "run_times": {"this_property": ["Our DFT code, r²SCAN single point with density of states (5 atoms, 490 k-points, 2,592-point k-mesh for the density of states): 32 s on 4 vCPUs (AMD EPYC)."]}}